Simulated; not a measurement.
{"formula": "Sc2TiZn", "space_group": "P4/mmm", "property": "magnetic ground state among collinear orders", "method": {"name": "r²SCAN", "program": "dft", "known_error": "On metals with no moment on V to Ni or in an f shell in our tests, it told rightly whether a magnet has a net moment or is an antiferromagnet in 4 of 7, gave moments to 7 of 18 that have no magnetic order, and made weak magnets' moments several times too large. Its competing phases and elements may have used any of our builds. Put on one zero, their energies agreed within 0.13 meV per atom in nine of ten, but about one magnetic run in fifty ended in another state."}, "notes": ["The moments are spins alone, and a site's is that within a sphere whose radius is about 0.4 of its atom's shortest bond.", "r²SCAN can give a metal moments that are too large, or that the real one lacks, and can choose the wrong order."], "caution": "Some of these results are doubtful; see the notes after them.", "values": {"magnetic_order": "antiferromagnetic", "kind_of_order_is_decided_in_this_method": true, "net_moment_μB_per_formula_unit": 0.0, "site_moments_μB": {"Ti": [1.21, -1.21], "Zn": [0.04, -0.04]}, "list_of_orders": [{"order": "the ground state's order (spins opposed in all of the Ti–Ti pairs at 3.15 Å and none at 7.90 Å)", "energy_meV_per_magnetic_atom": -114}, {"order": "spins opposed in all of the Ti–Ti pairs at 3.15 Å and all at 7.90 Å", "energy_meV_per_magnetic_atom": -101}, {"order": "spins opposed in half of the Ti–Ti pairs at 3.15 Å and all at 7.90 Å (0.7 μB on Ti)", "energy_meV_per_magnetic_atom": -22}, {"order": "no moments", "energy_meV_per_magnetic_atom": 0}]}, "structure": {"cell": {"a": 3.191, "c": 7.827}, "sites": [["Sc", "2g", 0, 0, 0.2654], ["Ti", "1c", 0.5, 0.5, 0], ["Zn", "1d", 0.5, 0.5, 0.5]], "relaxed_in": "r²SCAN", "starting_structure": "a calculated one from the Alexandria database"}, "ground_state": {"method": "r²SCAN", "program": "dft", "energy_above_hull_meV_per_atom": 68}, "notes_on_the_results": {"notes": ["By their coarse meshes of k-points, the list's energies can be several meV off.", "Spins are opposed in all of the Ti–Ti pairs at 3.19 Å and in none at 4.51 Å. The spins form alternating (110) layers, 2.3 Å apart.", "This is the lowest state found from 11 collinear starts. The list's distances and energies, per Ti, are from rougher runs with fewer k-points, on the structure relaxed from parallel spins. With the two compared states relaxed and with the full k-points, this state lies 123 meV per Ti below the state without moments."]}}